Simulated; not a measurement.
{"formula": "Ag6AuZn", "space_group": "Amm2", "property": "optical response and colour of a metal", "method": {"name": "r²SCAN", "program": "dft", "known_error": "In our tests on 21 metals, its reflectance near 633 nm missed the measured one by 4 percentage points in the median, but by 19 to 28 in copper, TiN and AuAl₂, and in an earlier test by 38 in VN."}, "notes": ["The spectrum is that of independent particles, without local fields or spin–orbit coupling. The free electrons' damping isn't calculated, but taken as 0.1 eV. The transitions between bands are smeared by 0.1 eV, and their lifetimes, which would smooth peaks and dips, are left out.", "A reflectance is a flat surface's at normal incidence, and the colour is that of its mirror reflection in daylight. They and ε are means over polarisations. The film is free-standing and has that mean ε, and the sunlight is AM1.5G. The sphere is far smaller than the wavelength, and a value for a range is a mean over photon energy.", "r²SCAN puts the filled d bands of Ag too high, so any transitions from them begin too low, in a true metal by some tenths of an eV.", "The lowest plasmon is taken as the first energy at which ε₁ rises through zero with an ε₂ under 2, or under 5 if that zero is sharp."], "structure": {"cell": {"a": 4.696, "b": 5.767, "c": 9.997}, "sites": [["Ag", "2a", 0, 0, 0], ["Ag", "2b", 0.5, 0, 0.1649], ["Ag", "4d", 0, 0.2484, 0.75], ["Ag", "4e", 0.5, 0.2491, 0.9133], ["Au", "2a", 0, 0, 0.5047], ["Zn", "2b", 0.5, 0, 0.6612]], "relaxed_in": "r²SCAN", "starting_structure": "a calculated one from the Alexandria database"}, "values": {"unscreened_plasma_energy_of_free_electrons_eV": 7.87, "least_unscreened_plasma_energy_over_polarisations_eV": 7.56, "polarisation_of_plasmon_and_onset": "none, as they are those of the mean ε", "lowest_plasmon_eV": null, "interband_onset_eV": null, "reflectance_percent": {"450 nm": 84, "550 nm": 89, "633 nm": 90, "650 nm": 90}, "permittivity_at_633_nm": {"ε1": -21, "ε2": 5.7}, "interband_ε2": {"0.5 eV": 75, "0.75 eV": 26, "1 eV": 18, "1.25 eV": 24, "1.5 eV": 12, "2 eV": 4.6, "3 eV": 2.0, "5 eV": 3.9}, "plasmonic_quality_−ε1/ε2_at_633_nm": 3.6, "colour_CIELAB": {"L*": 96, "a*": -2, "b*": 5, "C*": 5}, "sunlight_absorbed_by_an_opaque_piece_percent": 13, "daylight_through_a_10_nm_film_percent": 43, "width_of_hyperbolic_range_eV": 0.0, "absorption_of_a_small_sphere_in_water_um2_per_um3": {"400 to 700 nm": 32, "700 to 1350 nm": 1.4}, "mean_interband_ε2_from_800_to_2500_nm": 26}, "ground_state": {"method": "r²SCAN", "program": "dft", "energy_above_hull_meV_per_atom": 27, "magnetic_order": "none"}, "notes_on_the_results": {"notes": ["The free electrons' plasma energy is 7.87 eV (8.4 along a, 7.6 along b and 7.6 along c). The mean ε₁ first rises through zero at 6.87 eV, but with an ε₂ of 2.4 that is too damped to count as a plasmon. With such a loss a zero counts only if its width is under a fifth of its energy, and this one's width is more than that energy. The mean ε has no plasmon up to 23 eV.", "Up to 8 eV, the mean ε₂ of the transitions between bands has a local peak of 4.5 at 4.0 eV. It is already over 1 at 0.3 eV, the lowest energy that is looked at, so no onset is given.", "At 633 nm, depending on the polarisation, it reflects 94% along a, 87% along b and 89% along c, a contrast of 7 points.", "Between 0.5 and 5 eV, a small sphere of it in water absorbs with its most prominent peak at 3.13 eV, where its cross-section for each volume is 111 μm² per μm³ and ε is −3.7 + 2.5i for the polarisation that absorbs most. The sphere's plasmon needs ε₁ near −3.5 and a small ε₂.", "From 6.78 eV to 6.99 eV, ε₁ is negative for one polarisation and positive for another. But to count as hyperbolic it has to be larger in size than ε₂ in both, and no such range is 0.05 eV wide. Within that stretch it comes nearest at 6.88 eV, where ε is −0.07 + 2.4i along a, 0.02 + 2.4i along b and 0.07 + 2.4i along c."]}, "run_times": {"this_property": ["r²SCAN single point with independent-particle optics (8 atoms, 504 k-points, 252-point k-mesh for the optics, 115 bands, k·p interpolation between the k-points): 93 s on 4 vCPUs (AMD EPYC)."]}}